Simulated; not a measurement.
{"formula": "V3Pd", "space_group": "Cmmm", "property": "plasma frequency and Fermi velocity", "method": {"name": "r²SCAN", "program": "The DFT code and BoltzTraP2 26.3.1", "known_error": "In our tests on 28 metals, its plasma frequencies missed the measured ones by 13% in the median and were mostly too high, most of all in the magnets Fe and FeSn, at 1.7 and 2.6 times the measured."}, "notes": ["BoltzTraP2 interpolated the bands from 1492 irreducible k-points. The sums over the Fermi surface are at 300 K, without spin–orbit coupling, averaged over magnetic domains. The plasma frequency is Drude's, unscreened. All electrons are taken to have one mean free path λ, which isn't calculated. Correlations that make electrons heavier are left out.", "These are the figures of the magnetic order that is given, and can change much with that order."], "caution": "The crystal's structure or ground state is in some doubt; see the notes after the results.", "values": {"plasma_frequency_eV": 3.8, "rms_fermi_velocity_1e5_m_per_s": 3.03, "resistivity_times_mean_free_path_1e-16_ohm_m2": 11.6, "lowest_plasma_frequency_eV": 3.07, "highest_plasma_frequency_eV": 4.22, "resistivity_times_mean_free_path_along_best_axis_1e-16_ohm_m2": 9.16, "resistivity_times_mean_free_path_along_worst_axis_1e-16_ohm_m2": 17.9}, "structure": {"cell": {"a": 3.107, "b": 4.292, "c": 8.265}, "sites": [["V", "2a", 0, 0, 0], ["V", "4l", 0, 0.5, 0.2416], ["Pd", "2d", 0, 0, 0.5]], "relaxed_in": "r²SCAN", "starting_structure": "a guess, made by putting other elements into another crystal's structure, and relaxing or resizing it with learned potentials"}, "ground_state": {"method": "r²SCAN", "program": "dft", "energy_above_hull_meV_per_atom": 46, "magnetic_order": "antiferromagnetic", "kind_of_order_is_decided_in_this_method": false}, "notes_on_the_results": {"notes": ["The plasma frequency is 4.22 eV along a, 4.00 along b and 3.07 along c, with a root mean square of 3.80. On their own k-mesh, these sums have 0.83 states per eV and atom at the Fermi level.", "The resistivity times λ is 9.16 × 10⁻¹⁶ Ω m² along a, 10.6 along b and 17.9 along c, with a harmonic mean of 11.6.", "The remaining notes are on the crystal's structure and ground state.", "Another structure of this formula, a measured one (COD 1523039) in space group Pm-3n, lies 42 meV per atom below the crystal.", "The magnetic order is undecided, since the lowest states are too close to rank with confidence. Only some starts reach its moments, and DFT often gives such a metal moments that the real one lacks, so this one's may not be real.", "In its magnetic order, a distortion strains the crystal by up to 0.4%, which is averaged out in the structure that is given."]}, "run_times": {"this_property": ["r²SCAN single point with band energies, 7 runs (8 atoms, 2,352 k-points, spin-polarised): from 41 s (bands at 497 k-points) to 2.7 min (bands at 320 k-points) on 16 vCPUs, summing to 12 min.", "BoltzTraP2, band interpolation and Boltzmann transport, 3 runs (8 atoms, 18 bands): from 8 s (204 irreducible k-points) to 15 s (1,492 irreducible k-points) on 4 vCPUs (AMD EPYC), summing to 32 s.", "Together these used 3.4 vCPU-hours."]}}